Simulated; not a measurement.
{"formula": "Li2TaNbO6", "space_group": "R3", "property": "surface energy and band edges", "of": {"face": "(0 1 -1 2)", "terminations": ["2 O, with TaNb at 0.62 Å beneath it as cut", "2 Li, with 2 O at 0.34 Å beneath it as cut"]}, "method": {"name": "r²SCAN on a slab", "program": "dft"}, "notes": ["The cut breaks 21.3 Li–O (2.03 to 2.27 Å), 3.6 Nb–O (2.11 Å) and 3.6 Ta–O (2.10 Å) bonds per nm², for the two new faces together.", "The slab's two sides differ, so its energy and stress are their means, and any pair of numbers is in the order of the terminations.", "The slab is bare and stoichiometric. A learned potential (PET-OMat) chose its cut.", "The values leave out spin–orbit coupling.", "The remaining notes are on the crystal's structure and ground state.", "In a wide-gap oxide of Ti, V, Nb, Ta, Mo or W, the gap in r²SCAN is typically 0 to 15% below the measured edge of absorption, by our tests."], "caution": "Some of these results are doubtful; see the notes after them.", "structure": {"cell": {"a": 5.136, "c": 13.84}, "sites": [["Li", "3a", 0, 0, 0], ["Li", "3a", 0, 0, 0.4965], ["Ta", "3a", 0, 0, 0.7152], ["Nb", "3a", 0, 0, 0.2159], ["O", "9b", 0.0456, 0.3437, 0.7814], ["O", "9b", 0.0466, 0.7029, 0.2817]], "relaxed_in": "r²SCAN", "starting_structure": "an ordered model of a disordered alloy, made by putting other elements into a structure from the Materials Project or the Crystallography Open Database and relaxing it with the learned potential PET-OMat", "slab": {"atoms": 50, "thickness_A": 18.7, "surface_cell": {"a": 5.14, "b": 5.48, "gamma": 90.0}}}, "values": {"mean_surface_energy_J_per_m2": null, "ionisation_energy_eV": null, "electron_affinity_eV": null}, "ground_state": {"method": "r²SCAN", "program": "dft", "energy_above_hull_meV_per_atom": 2, "magnetic_order": "none"}, "notes_on_the_results": {"notes": ["As cut, the slab has an electric field inside, from a polar cut or from charge that passes between its sides, and it wasn't relaxed. Another termination of this face needn't have one. Such a field tilts a slab's levels, and makes its energy depend on its thickness. So its figures are unreliable, and none is given as a value."], "on_the_method": {"known_error": "None applies, since it gives no value."}}, "run_times": {"this_property": ["The learned potential PET-OMat, first guess at the structure, which DFT may not use (10 atoms): 8 s on 4 vCPUs (AMD EPYC).", "The learned potential PET-OMat, screening and relaxations of candidate slabs, 6 runs (at most 128 atoms): from 1.8 min (1 face) to 10 min (14 faces) on 16 vCPUs, summing to 22 min.", "r²SCAN single point, 21 runs: from 9 s (20 atoms, 88 k-points) to 7.5 min (160 atoms, 33 k-points, cell with vacuum) on 16 vCPUs (AMD EPYC), summing to 29 min.", "r²SCAN single point, 7 runs: from 5 s (10 atoms, 120 k-points) to 35 s (40 atoms, 6 k-points, cell with vacuum) on 4 vCPUs (AMD EPYC), summing to 79 s.", "r²SCAN relaxation in a fixed cell, 4 runs (cell with vacuum): from 35 s (40 atoms, 9 k-points, 9 steps) to 3.0 min (110 atoms, 8 k-points, 15 steps) on 16 vCPUs (AMD EPYC), summing to 5.0 min.", "r²SCAN single point with band energies, 2 runs (cell with vacuum): 52 s (60 atoms, 12 k-points, bands at 29 k-points) and 2.0 min (110 atoms, 8 k-points, bands at 22 k-points) on 16 vCPUs (AMD EPYC).", "r²SCAN single point with band energies (10 atoms, 4×4×4 k-mesh, bands at 1 k-point): 3 s on 4 vCPUs (AMD EPYC).", "HSE06 single point with band energies (10 atoms, 4×4×4 k-mesh, bands at 6 k-points): 14 s on 16 vCPUs (AMD EPYC).", "HSE06 single point, 2 runs (cell with vacuum): 6.4 min (40 atoms, 6 k-points) and 7.9 min (70 atoms, 3 k-points) on 16 vCPUs (AMD EPYC).", "Together these used 20 vCPU-hours.", "These runs were for 7 cuts of its faces together."]}}